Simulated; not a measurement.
{"formula": "KLiSO4", "space_group": "P6_3", "property": "effective masses", "method": {"name": "r²SCAN without spin–orbit coupling or phonons, as the bare bands' conductivity masses, averaged over each edge's carriers at 300 K", "program": "The DFT code and BoltzTraP2 26.3.1", "known_error": "We have no test on bands as narrow as its holes', whose masses depend strongly on the functional, and whose real carriers often hop as small polarons, while in our tests the electrons' masses of 12 semiconductors were 8% off HSE06's."}, "notes": ["A carrier's mass is the harmonic mean over directions.", "The distance to the next band is the least at one k-point, among the states within 0.1 eV of the edge.", "Coordinates of k are in the reciprocal axes of the conventional cell.", "The remaining notes are on the crystal's structure and ground state.", "The gap in r²SCAN is typically 20 to 30% too narrow, by our tests."], "structure": {"cell": {"a": 5.11, "c": 8.71}, "sites": [["K", "2a", 0, 0, 0], ["Li", "2b", "1/3", "2/3", 0.1871], ["S", "2b", "1/3", "2/3", 0.7983], ["O", "2b", "1/3", "2/3", 0.9683], ["O", "6c", 0.0574, 0.3946, 0.7432]], "relaxed_in": "r²SCAN", "starting_structure": "a measured one from the Crystallography Open Database"}, "values": {"electron_mass_mₑ": 0.61, "electron_masses_by_direction_mₑ": {"in the ab plane": 0.6, "along c": 0.65}, "electron_density_of_states_mass_mₑ": 0.61, "effective_density_of_conduction_states_at_300_K_per_cm3": 1.2e+19, "conduction_bottom_at": "Γ", "distance_to_the_next_conduction_band_eV": 1.4, "hole_mass_mₑ": 5.8, "hole_masses_by_direction_mₑ": {"in the ab plane": 13, "along c": 2.7}, "hole_density_of_states_mass_mₑ": 9.5, "effective_density_of_valence_states_at_300_K_per_cm3": 7.3e+20, "valence_top_at": "near k = (0, 0, 0.33)", "distance_to_the_next_valence_band_eV": 0.0}, "ground_state": {"method": "r²SCAN", "program": "dft", "energy_above_hull_meV_per_atom": 0, "magnetic_order": "none"}, "run_times": {"this_property": ["r²SCAN single point with band energies, 3 runs (14 atoms, 75 k-points): from 8 s (bands at 3 k-points) to 17 s (bands at 36 k-points) on 4 vCPUs, summing to 41 s.", "r²SCAN single point with band energies, 4 runs (14 atoms, 75 k-points): from 9 s to 19 s (both of those: bands at 320 k-points) on 16 vCPUs (AMD EPYC), summing to 55 s.", "BoltzTraP2, band interpolation and Boltzmann transport (14 atoms, 7 bands, 446 irreducible k-points): 30 s on 4 vCPUs (Intel Xeon).", "Together these used 19 vCPU-minutes."]}}